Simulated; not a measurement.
{"formula": "Sr2Ag6Zn", "space_group": "P-3m1", "property": "orbital make-up of the electronic states", "method": {"name": "r²SCAN, with Löwdin's projections of the states", "program": "our DFT code", "known_error": "In our tests on 61 crystals, our DFT code and VASP agreed within 0.05 eV on a centre and 1 point on a share nine times in ten, but another choice of orbitals often changes a share by 10 to 60% of itself, and typically moves a centre by 0.1 eV, or by 0.3 for an early metal's d and 0.7 for a metal's p."}, "notes": ["Our DFT code projects the states on free atoms' orbitals, made orthogonal by Löwdin's method, and our own script averages over energy, so counts and shares are approximate.", "A shell's centre is the mean energy of the middle 80% of its filled states, over all its element's atoms, and its marks are the means around their 10% and 90% points. Its count includes its share of the bonds, so a formally empty shell has one too.", "In our tests against measurement (in arXiv:1505.05245 and arXiv:2007.11150), r²SCAN put the d states of Zn and Cd 1.6 to 3.2 eV too high.", "Energies are from the Fermi level, and states are counted down to −12 eV, or −17 for Zn 3d. A shell may have gaps between its marks, so its centre is a mean and needn't be a level. Weight in a distant band can pull a mark far out, and the centre too.", "Densities of states are of both spins, and are converged to about 5%, except beside narrow peaks and in dips. Those at the Fermi level are averaged over about 0.1 eV, so beside a steep edge they take in its tail.", "The empty d shell of Sr is projected on for the shares, and not for the counts.", "The d shell of Sr is wide enough to take in part of the neighbours' states, so its weight at the Fermi level can be too high."], "caution": "Some of these results are doubtful; see the notes after them.", "structure": {"cell": {"a": 6.079, "c": 6.207}, "sites": [["Sr", "2d", "1/3", "2/3", 0.1533], ["Ag", "6i", 0.1736, 0.8264, 0.6748], ["Zn", "1a", 0, 0, 0]], "relaxed_in": "r²SCAN", "starting_structure": "a calculated one from the Alexandria database"}, "values": {"filled_shells": {"Ag 4d": {"electrons_per_atom": 9.9, "centre_eV": -4.87, "lower_mark_eV": -5.8, "upper_mark_eV": -3.9}, "Zn 3d": {"electrons_per_atom": 10.0, "centre_eV": -7.28, "lower_mark_eV": -7.4, "upper_mark_eV": -6.9}}, "states_at_the_fermi_level_per_eV_per_atom": 0.32, "mean_states_per_eV_per_atom_in_ranges_from_the_fermi_level": {"−1.5 to 0 eV": 0.33, "−0.3 to 0 eV": 0.43, "0 to 0.3 eV": 0.22, "0 to 1.5 eV": 0.39}, "shares_at_the_fermi_level_percent": {"Sr 4d": 34, "Ag 4d": 7, "the rest": 59}, "states_at_the_fermi_level_per_eV_per_atom_of_its_element": {"Sr 4d": 0.5, "Ag 4d": 0.034, "Zn 3d": 0.004}}, "ground_state": {"method": "r²SCAN", "program": "our DFT code", "energy_above_hull_meV_per_atom": 58, "magnetic_order": "none"}, "notes_on_the_results": {"notes": ["Within 1.5 eV of the Fermi level the density of states, per eV and atom and averaged over about 0.1 eV, is highest (0.49) at +0.45 eV. Within 1.5 eV of the Fermi level it is lowest (0.21) at +0.10 eV.", "The rest of the states lies in shells that aren't named, such as most elements' outer s, or in no orbital, as between the atoms. At the Fermi level it is so large that the named shells are a poor description. Most metals' empty p shells aren't projected on, so their neighbours' counts and shares take in part of that weight."]}, "run_times": {"this_property": ["Our DFT code, r²SCAN single point with density of states, 2 runs (9 atoms, 294 k-points, 1,859-point k-mesh for the density of states): 13 to 25 s each on 16 vCPUs.", "Of these, the runs added for the analysis of the shells (methods run: r²SCAN) used 3.5 vCPU-minutes.", "Of these, the runs added for the analysis of the Fermi level (methods run: r²SCAN) used 6.7 vCPU-minutes.", "A calculation may also rest on runs that weren't added for it."]}}